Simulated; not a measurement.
{"formula": "Ac2Ni2Se", "space_group": "R-3m", "property": "electric field gradients and quadrupole couplings", "method": {"name": "r²SCAN+rVV10", "program": "dft", "known_error": "In our tests on 74 crystals, none a known magnet or with a U, 83 quadrupole couplings lay typically 10% from the measured ones, but small ones can be far off, and in four salts with nearly degenerate d orbitals Fe's Mössbauer splittings were mostly 1.6 to 3 times too large."}, "notes": ["The gradients are those of the magnetic state, whose order, uneven filling of the orbitals or slight distortion can give a site a gradient or an asymmetry that the structure's symmetry forbids.", "The values leave out spin–orbit coupling."], "caution": "Some of these results are doubtful; see the notes after them.", "structure": {"cell": {"a": 4.18, "c": 24.891}, "sites": [["Ac", "6c", 0, 0, 0.4189], ["Ni", "6c", 0, 0, 0.1679], ["Se", "3a", 0, 0, 0]], "relaxed_in": "r²SCAN+rVV10", "starting_structure": "a guess, made by putting other elements into another crystal's structure, and relaxing or resizing it with learned potentials"}, "values": {"sites": null}, "ground_state": {"method": "r²SCAN+rVV10", "program": "dft", "energy_above_hull_meV_per_atom": 0, "magnetic_order": "ferromagnetic", "kind_of_order_is_decided_in_this_method": false}, "notes_on_the_results": {"notes": ["The gradients are for atoms at rest. Vzz is the tensor's principal value of largest size, in 10²¹ V/m², and η its asymmetry. C_Q is the size of eQVzz/h, for ⁶¹Ni, which has spin 3/2 and Q = +162 mb (Stone, IAEA, INDC(NDS)-0833, 2021). None is given as a value, since a gradient at Ni didn't settle.", "The gradient at Ni didn't settle, since its Vzz of about +0.30 changes by 0.08 on a coarser mesh of k-points.", "Vzz at other sites: Ac −21.5, Se +1.50.", "At another element's site that isn't called unsure, a coarser mesh of k-points may change the gradient by up to a quarter, or by 0.04 × 10²¹ V/m² where it is small.", "The remaining notes are on the crystal's structure and ground state.", "The magnetic order is undecided, since the lowest states are too close to rank with confidence. DFT often gives a metal weak moments that the real one lacks, so this one's may not be real."]}, "run_times": {"this_property": ["r²SCAN+rVV10 single point with electric field gradients, 2 runs (5 atoms, spin-polarised): 56 s (1,728 k-points) and 85 s (3,200 k-points) on 16 vCPUs (Intel Xeon)."]}}